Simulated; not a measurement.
{"formula": "Cs2PtBr2Cl4", "space_group": "I4/mmm", "property": "refractive index and optical absorption", "method": {"name": "r²SCAN+rVV10 by independent particles, moved to HSE06's gap, without excitons, local fields, phonons or spin–orbit coupling", "program": "dft", "known_error": "In our tests on 54 crystals with direct gaps over 1.2 eV, it missed the refractive index measured below the gap by 3% on average, while Abbe numbers were about a quarter too high, and absorption near the edge was often only half the measured."}, "notes": ["If p, d or f levels of Pt form a band edge, spin–orbit coupling mixes them, which can brighten a weak or forbidden transition, though not one that parity forbids.", "If this gap lies between the filled and the empty d levels of Pt, excitations within that shell can absorb light far below it.", "The onsets share the error of HSE06's gap. We have no test on such crystals, and in our tests on nine compounds of Pd, Pt or Ir without moments, none an oxide, fluoride or chloride, HSE06 missed the measured gap by 0.3 eV on average, either way.", "Coordinates of k are in the reciprocal axes of the conventional cell.", "The remaining notes are on the crystal's structure and ground state.", "In our tests on compounds of Rh, Ir, Pd, Pt or Au with oxygen or a halogen, the gap in r²SCAN+rVV10 was typically 30 to 50% narrower than HSE06's, which may itself be too wide.", "With spin–orbit coupling a gap in r²SCAN+rVV10 is usually too narrow, so it needn't be nearer the real one than the gap without."], "caution": "Some of these results are doubtful; see the notes after them.", "values": {"refractive_index_at_long_wavelengths": 1.96, "electronic_permittivity": 3.86, "refractive_index_at_589_nm": 2.06, "refractive_index_at_589_nm_by_polarisation": {"across c": 2.0, "along c": 2.16}, "birefringence_at_long_wavelengths": 0.115, "birefringence_at_589_nm": 0.164, "abbe_number": null, "onset_of_direct_absorption_at_1_per_μm_eV": 3.32, "onset_above_band_gap_eV": 0.7, "onset_of_direct_absorption_at_10_per_μm_eV": 3.52, "direct_absorption_at_589_nm_per_μm": 0, "efficiency_of_an_ideal_solar_cell_0.5_μm_thick_by_direct_absorption_percent": 2.5}, "structure": {"cell": {"a": 7.413, "c": 9.916}, "sites": [["Cs", "4d", 0, 0.5, 0.25], ["Pt", "2a", 0, 0, 0], ["Br", "4e", 0, 0, 0.2509], ["Cl", "8h", 0.2231, 0.2231, 0]], "relaxed_in": "r²SCAN+rVV10", "starting_structure": "a calculated one, made by putting other elements into a structure from the Materials Project or the Crystallography Open Database and relaxing it with the learned potential PET-OMat"}, "ground_state": {"method": "r²SCAN+rVV10", "program": "dft", "energy_above_hull_meV_per_atom": 2, "magnetic_order": "none"}, "notes_on_the_results": {"notes": ["Every transition is moved up by 0.98 eV, which makes the least direct gap 2.74 eV, as in HSE06. The band gap in HSE06 is 2.62 eV, and without phonons nothing is absorbed between the two.", "The transition across r²SCAN+rVV10's least direct gap, at the zone-boundary point k = (0, 0, 1), is forbidden or nearly so: its Kane energy 2|p|²/m is under 0.01 eV. The first transition at that point whose mean Kane energy is 1 eV or more lies 1.27 eV higher.", "Direct absorption that is under 1 per μm, but can still matter in a thick piece, begins at the least direct gap of 2.74 eV.", "The polarisations' onsets lie close together: their spread, from where one reaches 1 per μm to where all do, is 0.01 eV.", "Up to 10 eV, the mean ε₂, smoothed by 0.1 eV, has peaks of 4.3 at 4.1 eV, 4.3 at 5.8 eV and 4.1 at 9.6 eV.", "The mean index rises by 0.0845 from 656 to 486 nm, for an Abbe number of 12.5, which doesn't count, since the crystal absorbs at or near those wavelengths.", "Sunlight (AM1.5G) offers 4.8 mA/cm² above the band gap of 2.62 eV, of which a film 500 nm thick on a mirror, with no reflection at its front, absorbs 1.2 by direct transitions. With only the radiative loss of a perfect absorber with that gap, a film's efficiency would be 2.5%.", "Spin–orbit coupling, which is left out, narrows the least direct gap by 0.20 eV, and may move the onsets by as much.", "The remaining notes are on the crystal's structure and ground state.", "The crystal's relaxation began in space group C2/m with 9 atoms in the primitive cell, and ended within 0.03 Å of the higher symmetry of space group I4/mmm."]}, "run_times": {"this_property": ["HSE06 single point with band energies (9 atoms, 45 k-points, bands at 4 k-points): 9 s on 16 vCPUs (AMD EPYC).", "r²SCAN+rVV10 single point with independent-particle optics (9 atoms, 4×4×4 k-mesh, 93 bands, k·p interpolation between the k-points): 33 s on 4 vCPUs (Intel Xeon).", "r²SCAN+rVV10 single point with independent-particle optics (9 atoms, 4×4×4 k-mesh, 1 k-point for the optics, 23 empty bands): 19 s on 4 vCPUs (Intel Xeon).", "Together these used 5.9 vCPU-minutes."]}}